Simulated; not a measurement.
{"formula": "Cs2CdBr2Cl2", "space_group": "I4/mmm", "property": "lattice thermal conductivity", "of": {"temperature_K": 600}, "method": {"name": "the phonons' Boltzmann equation with three-phonon, four-phonon and isotope scattering, and wave-like tunnelling between branches, on forces from r²SCAN+rVV10", "program": "The DFT code, phono3py 4.13 and FourPhonon 1.3, with our own scripts for the force constants", "known_error": "In our tests near 300 K, some in PBEsol, crystals that were too anharmonic for this method or had imaginary modes came out at 0.3 to 4 times the measured value."}, "notes": ["The crystal is taken as perfectly ordered, and any mixing of its elements on one kind of site, as in a solid solution, would usually lower the conductivity, and greatly if their masses differ widely.", "Wavevectors q are in the reciprocal axes of the conventional cell.", "The remaining notes are on the crystal's structure and ground state.", "The gap of a halide in r²SCAN+rVV10 is typically 25 to 35% too narrow, by our tests."], "caution": "Some of these results are doubtful; see the notes after them.", "values": {"conductivity_W_per_m_K": null}, "structure": {"cell": {"a": 5.288, "c": 17.422}, "sites": [["Cs", "4e", 0, 0, 0.3632], ["Cd", "2a", 0, 0, 0], ["Br", "4e", 0, 0, 0.1569], ["Cl", "4c", 0, 0.5, 0]], "relaxed_in": "r²SCAN+rVV10", "starting_structure": "a calculated one, made by putting other elements into a structure from the Materials Project or the Crystallography Open Database and relaxing it with the learned potential PET-OMat"}, "ground_state": {"method": "r²SCAN+rVV10", "program": "dft", "energy_above_hull_meV_per_atom": 0, "magnetic_order": "none"}, "notes_on_the_results": {"notes": ["The conductivity isn't settled, since in displacements as large as thermal motion's at 600 K the cubic forces are 42.5% of the harmonic ones, and we trust force constants of the lattice at rest only up to 30%. The fitted force constants give no imaginary phonon.", "Its phonons' widths are on average 16.0% of their frequencies, counting none as over 100%, where we trust this perturbation theory only up to 8%. Without four-phonon scattering, whose calculated rates are unsure once they are so high, the mean width would be 9.1%. The solution itself came to 0.45 W/(m K), as a mean over directions. That and the figures below may be far off, and count as no values. In our tests, crystals that were too anharmonic mostly came out at 0.4 to 0.9 times their measured conductivities, but CuI at 4 times. The force constants were fitted to the forces in 98 randomly displaced supercells, with Born charges found by perturbation theory with r²SCAN.", "By direction, the solution came to 0.52 W/(m K) in the plane of a and b, and 0.32 along c.", "The heat capacity is 1.18 MJ/(m³ K). In displacements as large as classical thermal motion's, the cubic forces are 42% of the harmonic ones. The strongest bonds set that figure, which says little of a loosely held atom. Over all the modes, most of which carry little heat, the phonons' widths are on average 16.0% of their frequencies, and would be 9.1% without four-phonon scattering. Four-phonon collisions make 24% of the scattering of those that carry the heat.", "Half of the heat is carried by phonons below 30 cm⁻¹, and nine tenths below 99, in a spectrum that reaches 258. Half is carried by free paths of over 3.9 nm, in modes that hold 2.1% of the heat capacity. Half is carried by phonons that are faster than 1.6 km/s, and half by those that live longer than 2.6 ps. These medians follow whichever modes still carry the heat, so more scattering can raise them.", "By frequency, in steps of 20 cm⁻¹ from zero, the shares of the heat are 32, 34, 14, 4, 6, 3 and 2%, with 5% above 140. By branch, counted from the lowest at each wavevector, the first 6 carry 28, 25, 20, 3, 2 and 1%, and the other 15 together 20%.", "These are the 8 modes with the largest shares of the heat on this mesh of 1,690 wavevectors, each with its number of equivalent wavevectors, its frequency, speed and lifetime, and their joint share: branch 3 at q = (1/13, 0, 1/5), ×8, 16 cm⁻¹, 2.6 km/s, 12 ps, 3.1%; branch 3 at q = (1/13, 0, 0), ×4, 15 cm⁻¹, 2.9 km/s, 9.7 ps, 2.1%; branch 2 at q = (1/13, 0, 1/5), ×8, 11 cm⁻¹, 2.1 km/s, 10 ps, 1.7%; branch 1 at q = (1/13, 0, 0), ×4, 4 cm⁻¹, 0.94 km/s, 74 ps, 1.7%; branch 3 at q = (1/13, 1/13, 1/5), ×8, 22 cm⁻¹, 2.8 km/s, 5.3 ps, 1.4%; branch 1 at q = (1/13, 1/13, 1/5), ×8, 12 cm⁻¹, 2.2 km/s, 7.3 ps, 1.3%; branch 1 at q = (1/13, 0, 1/5), ×8, 9 cm⁻¹, 1.7 km/s, 12 ps, 1.3%; branch 3 at q = (0, 0, 1/5), ×2, 12 cm⁻¹, 3.1 km/s, 15 ps, 1.2%. The modes nearest Γ also stand for the longer waves that the mesh misses, so their shares, and those of the lowest frequencies, depend on the mesh. The four-phonon rates are sampled at random, so the lifetime and share of a mode that is scattered mostly that way can be far off.", "It would be 30% higher without four-phonon scattering, the same with one isotope of each element, and the same by relaxation times. Tunnelling between modes gives 27% of it, or 0.12 W/(m K), which is left out of the shares of the heat above. Our own correction for the longest sound waves, which phono3py's mesh samples poorly, gives 5% of the conductivity. In grains of 100 nm, whose walls scatter every phonon, it is 0.42 W/(m K), or 93% as much. That includes 0.12 W/(m K) of tunnelling, which was calculated again with the walls' scattering added to the modes' widths. Of the heat in those grains, tunnelling aside, half is carried below 32 cm⁻¹ and nine tenths below 109, and the lowest three branches carry 71%. With tunnelling, the conductivity within such a grain is 0.49 W/(m K) along a, 0.49 along b and 0.29 along c. Tunnelling isn't calculated again for the mean values without four-phonon scattering and with one isotope of each element, but is held at 0.12 W/(m K).", "By the fitted force constants, the lowest optical mode at Γ is 41 cm⁻¹, moving the atoms mostly perpendicular to c, with 71% of its kinetic energy on Cs and 29% on Br; and the lowest mode of the waves that double the cell, at the zone-boundary point q = (0, 0, 1), is 9 cm⁻¹, moving the atoms mostly perpendicular to c, with 43% of its kinetic energy on Cs, 27% on Br, 18% on Cd and 12% on Cl. Under 40 cm⁻¹ the fit can be off by tens of cm⁻¹, and can hide a weak instability. A mode can be low because its atoms are heavy, so these shares needn't show which atom is held most loosely.", "At 600 K its phonons are strongly damped. Heat then also shifts their frequencies, which is left out, and can change the value by a third or more.", "In its harmonic spectrum, by frozen waves, a mode at Γ or on the zone's boundary is too soft, beside the calculation's noise, to be sure of its frequency or that it's real."]}, "run_times": {"this_property": ["Drawing of randomly displaced supercells: 1 s on 4 vCPUs (AMD EPYC).", "r²SCAN+rVV10 single point, 88 runs: from 16 s (21 atoms, 4 k-points) to 35 s (35 atoms, 4 k-points) on 4 vCPUs (Intel Xeon), summing to 36 min.", "r²SCAN+rVV10 single point, 14 runs: from 5 s (28 atoms, 2×2×2 k-mesh) to 18 s (35 atoms, 6 k-points) on 16 vCPUs, summing to 2.0 min.", "r²SCAN DFPT permittivity and Born charges with their ground state (7 atoms, 36 k-points, further k-points of its own for the field's response): 36 s on 4 vCPUs (Intel Xeon).", "phono3py and FourPhonon, phonon Boltzmann transport with three-phonon scattering and randomly sampled four-phonon processes, after a fit of force constants to given forces (7 atoms, 1,690 three-phonon q-points): 4.3 min on 16 vCPUs (AMD EPYC).", "Together these used 4.2 vCPU-hours."]}}